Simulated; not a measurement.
{"formula": "Mo2TeSe2S", "space_group": "P3m1", "property": "Seebeck coefficient against doping and temperature", "of": {"carriers": "holes"}, "method": {"name": "Boltzmann equation at a constant relaxation time, on r²SCAN's bands with spin–orbit coupling and without rVV10", "program": "The DFT code and BoltzTraP2 26.3.1", "known_error": "In our tests on six undoped semimetals at 300 K, it had the wrong sign in four, and missed the measured coefficients by 9 to 177 μV/K. In later tests with the DFT code on ScAs and WSi₂, whose bands overlap by over 1 eV, it had the right signs, and missed their small coefficients by up to 7 μV/K. In our tests on 18 doped crystals with gaps under 1 eV in r²SCAN, it missed 76 measured coefficients by 24 μV/K in the median, and nine in ten by under 100. Our checks add no k-points between the lines that a note describes, so a value can occasionally be off by several times what they show, above all where many bands cross near an edge, as in a supercell."}, "notes": ["Each mass is that of one parabolic band with as many holes and the same conductivity or Seebeck coefficient. Those are of the holes alone, and count the undoped crystal's own among them.", "While one sign of carrier conducts, the coefficient depends on how the relaxation time changes with energy, and not on its length. The second set of values has scattering in proportion to the density of states, which in doped crystals missed measurements by more, nearly always falling short, and sometimes had the wrong sign. Among undoped semimetals it had the measured sign in CoSi, NbP, NbAs, TaAs and ScAs, but on r²SCAN's bands not in Fe₂VAl.", "Doping only moves the Fermi level in the static crystal's bands, which is crude at 10²¹ per cm³. Phonon drag and polarons are left out, and whether the crystal can be so doped or so heated isn't calculated."], "caution": "Some of these results are doubtful; see the notes after them.", "structure": {"cell": {"a": 3.324, "c": 26.439}, "sites": [["Mo", "1a", 0, 0, 0], ["Mo", "1a", 0, 0, 0.4855], ["Mo", "1b", "1/3", "2/3", 0.2386], ["Mo", "1b", "1/3", "2/3", 0.7473], ["Te", "1a", 0, 0, 0.6761], ["Te", "1a", 0, 0, 0.8185], ["Se", "1a", 0, 0, 0.1761], ["Se", "1a", 0, 0, 0.301], ["Se", "1b", "1/3", "2/3", 0.423], ["Se", "1b", "1/3", "2/3", 0.548], ["S", "1b", "1/3", "2/3", 0.0571], ["S", "1b", "1/3", "2/3", 0.9429]], "relaxed_in": "r²SCAN+rVV10", "starting_structure": "a calculated one from the Alexandria database"}, "values": {"net_doping_per_cm3": [1e+18, 1e+19, 1e+20, 1e+21], "seebeck_coefficient_microvolt_per_K": {"300 K": [23, 27, 54, 25], "600 K": [11, 14, 42, 48], "900 K": [3, 5, 24, 62]}, "seebeck_coefficient_with_scattering_by_density_of_states_microvolt_per_K": {"300 K": [-60, -58, -21, -7], "600 K": [-65, -65, -56, -12], "900 K": [-65, -66, -66, -30]}, "seebeck_coefficient_by_axis_microvolt_per_K": {"a": {"300 K": [23, 27, 54, 25], "600 K": [11, 14, 42, 48], "900 K": [3, 5, 24, 62]}, "c": {"300 K": [null, null, null, null], "600 K": [null, null, null, null], "900 K": [null, null, null, null]}}, "conductivity_over_relaxation_time_1e18_per_ohm_m_s": {"300 K": [5.2, 5.3, 6.2, 19], "600 K": [7.3, 7.4, 7.8, 18], "900 K": [9.3, 9.3, 9.5, 16]}, "conductivity_over_relaxation_time_by_axis_1e18_per_ohm_m_s": {"a": {"300 K": [7.8, 7.9, 9.3, 29], "600 K": [11, 11, 12, 26], "900 K": [14, 14, 14, 24]}, "c": {"300 K": [null, null, null, null], "600 K": [null, null, null, null], "900 K": [null, null, null, null]}}, "undoped_seebeck_coefficient_microvolt_per_K": {"300 K": 22, "600 K": 11, "900 K": 2}, "undoped_seebeck_coefficient_with_scattering_by_density_of_states_microvolt_per_K": {"300 K": -60, "600 K": -65, "900 K": -65}, "undoped_seebeck_coefficient_by_axis_microvolt_per_K": {"a": {"300 K": 22, "600 K": 11, "900 K": 2}, "c": {"300 K": null, "600 K": null, "900 K": null}}, "undoped_conductivity_over_relaxation_time_1e18_per_ohm_m_s": {"300 K": 5.2, "600 K": 7.3, "900 K": 9.3}, "undoped_conductivity_over_relaxation_time_by_axis_1e18_per_ohm_m_s": {"a": {"300 K": 7.8, "600 K": 11, "900 K": 14}, "c": {"300 K": null, "600 K": null, "900 K": null}}, "undoped_carriers_of_each_sign_per_cm3": {"300 K": 6.5e+19, "600 K": 1.1e+20, "900 K": 1.6e+20}, "fermi_level_below_the_valence_band_top_eV": {"300 K": [0.0, 0.0, 0.03, 0.2], "600 K": [-0.02, -0.02, 0.01, 0.19], "900 K": [-0.05, -0.04, -0.01, 0.17]}, "conductivity_mass_in_electron_masses": {"300 K": [0.8, 0.8, 0.83, 1.5], "600 K": [1.0, 1.0, 1.0, 1.6], "900 K": [1.3, 1.3, 1.3, 1.9]}, "seebeck_mass_in_electron_masses": {"300 K": [1.5, 1.4, 1.3, 0.85], "600 K": [1.2, 1.2, 1.2, 0.89], "900 K": [1.1, 1.1, 1.1, 0.96]}, "highest_power_factor_over_relaxation_time_1e10_W_per_m_K2_s": {"300 K": 2.9, "600 K": 5.6, "900 K": 6.4}, "doping_at_that_power_factor_per_cm3": {"300 K": 3e+20, "600 K": 5e+20, "900 K": 9e+20}, "seebeck_coefficient_at_that_power_factor_microvolt_per_K": {"300 K": 56, "600 K": 67, "900 K": 65}, "overlap_of_these_bands_eV": 0.05}, "ground_state": {"method": "r²SCAN+rVV10", "program": "dft", "energy_above_hull_meV_per_atom": 43, "magnetic_order": "none"}, "notes_on_the_results": {"notes": ["The undoped crystal's own electrons and holes change the coefficient by 10 μV/K or more up to 10²⁰ per cm³ at 300 K, up to 10²⁰ at 600 K and up to 10²¹ at 900 K, and the second set's often at heavier doping and lower temperature too. Those values hang on the overlap, and on giving electrons and holes the same relaxation time. r²SCAN can close a real gap. HSE06 gives these bands no gap.", "The bands have an overlap of 0.05 eV, against an overlap of 0.08 eV without spin–orbit coupling. A narrow gap or an overlap can change much with the method, and these results with it.", "The sums count the calculated bands' states within 1.2 eV of the band edges, with BoltzTraP2's limit on the Fermi function's argument (fd._FD_XMAX) set to 60. For the second set, our script finds the mean squared velocity at each energy in bins of 0.005 meV, on up to eight randomly shifted k-meshes.", "BoltzTraP2 interpolated the bands from 934 k-points that symmetry leaves distinct, and misses further points near the edges by about 2 meV. The crystal's lattice planes lie up to 26.4 Å apart, so each k-point near a band edge was put on a line of 16 across the zone, at right angles to those planes. As a check, the sums were repeated with lines of half as many, and with a Fourier series that is smoother from one line to the next, and on a coarser mesh of the interpolated bands, each time with other random shifts. That changes the given tables of Seebeck coefficients and conductivities by 3% or less, with a coefficient's size taken as at least 86 μV/K and at most 500. Any that it changes by over 5%, or doesn't give, is null, as is an axis's coefficient wherever its conductivity is. So is any mass or power factor that rests on one, or itself changes by over 10%, or whose best doping isn't settled.", "If the real crystal has a gap, even HSE06 may leave it too narrow or closed, since the structure was relaxed without one, which can move the bonds that set it.", "The undoped values hang on the overlap, and the coefficient above all on the assumption that electrons and holes have the same relaxation time. At 300, 600 and 900 K the two sets disagree even in its sign, so the bands alone don't settle it.", "The values without an axis are for grains of all orientations side by side. It can conduct under 5% as well along c as it does at best, so the coefficient there is of little use, and a few carriers of the other sign can set it.", "The highest power factor is sought among the dopings of 10¹⁷ to 10²¹ per cm³ that give the coefficient the carriers' own sign, and leave the Fermi level within 0.5 eV of the overlap. At 300, 600 and 900 K its coefficient is under 100 μV/K in size, so the carriers' own conduction of heat would leave a poor thermoelectric.", "The remaining notes are on the crystal's structure and ground state.", "The crystal's relaxation moved far from the starting structure.", "The ground state's bands, in r²SCAN+rVV10, touch or overlap only slightly, and that functional can close a real gap."]}, "run_times": {"this_property": ["r²SCAN single point, 3 runs (12 atoms): from 6 s (49 k-points) to 18 s (441 k-points) on 4 vCPUs (AMD EPYC), summing to 38 s.", "r²SCAN single point with band energies, 2 runs (12 atoms, 225 k-points): 10 s (bands at 102 k-points) and 36 s (bands at 387 k-points) on 16 vCPUs (AMD EPYC).", "r²SCAN single point with band energies, 2 runs (12 atoms, 225 k-points): 16 s (bands at 11 k-points) and 26 s (bands at 39 k-points) on 4 vCPUs (AMD EPYC).", "r²SCAN+SOC single point with band energies, 3 runs (12 atoms, 294 k-points): from 24 s (bands at 27 k-points) to 2.0 min (bands at 76 k-points) on 16 vCPUs, summing to 3.1 min.", "r²SCAN+SOC single point with band energies, 4 runs (12 atoms, 294 k-points): from 2.1 min (bands at 197 k-points) to 4.1 min (bands at 198 k-points) on 16 vCPUs (Intel Xeon), summing to 13 min.", "BoltzTraP2, band interpolation and Boltzmann transport, 4 runs (12 atoms, 20 bands): from 32 s (474 irreducible k-points) to 3.7 min (934 irreducible k-points) on 4 vCPUs (AMD EPYC), summing to 10 min.", "Together these used 5.1 vCPU-hours."]}}